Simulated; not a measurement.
{"formula": "Cu2GeF8", "space_group": "C2/m", "property": "magnetic ground state among collinear orders", "method": {"name": "r²SCAN+rVV10", "program": "dft", "known_error": "On insulators without a U in our tests, it told rightly whether a magnet has a net moment or is an antiferromagnet in 124 of 135, missed measured ordered moments by 0.4 μB on average, and gave an order to 9 of 22 that really have none. Its competing phases and elements may have used any of our builds. Put on one zero, their energies agreed within 0.13 meV per atom in nine of ten, but about one magnetic run in fifty ended in another state."}, "notes": ["The moments are spins alone, and a site's is that within a sphere whose radius is about 0.4 of its atom's shortest bond.", "A label such as F2 counts that element's sites, in the structure's order.", "Without a U, the gap in r²SCAN+rVV10 of a compound with moments on an open d shell can be several times too narrow."], "caution": "Some of these results are doubtful; see the notes after them.", "values": {"magnetic_order": "antiferromagnetic", "kind_of_order_is_decided_in_this_method": true, "net_moment_μB_per_formula_unit": 0.0, "site_moments_μB": {"Cu": [0.76, -0.76], "F2": [0.16, -0.16]}, "list_of_orders": [{"order": "the ground state's order (spins opposed in none of the Cu–Cu pairs at 2.86 Å, none at 3.74 Å and all at 4.71 Å)", "energy_meV_per_magnetic_atom": -1.4}, {"order": "spins opposed in none of the Cu–Cu pairs at 2.86 Å, all at 3.74 Å and all at 4.71 Å", "energy_meV_per_magnetic_atom": -1.4}, {"order": "spins opposed in none of the Cu–Cu pairs at 2.86 Å, half at 3.74 Å and all at 4.71 Å", "energy_meV_per_magnetic_atom": -1.3}, {"order": "parallel spins", "energy_meV_per_magnetic_atom": 0}, {"order": "spins opposed in all of the Cu–Cu pairs at 2.86 Å, none at 3.74 Å and 1/3 at 4.71 Å", "energy_meV_per_magnetic_atom": 3.5}]}, "structure": {"cell": {"a": 7.805, "b": 7.155, "c": 4.712, "beta": 103.18}, "sites": [["Cu", "4i", 0.3207, 0, 0.5244], ["Ge", "2a", 0, 0, 0], ["F", "4i", 0.1646, 0, 0.783], ["F", "4i", 0.4468, 0, 0.2369], ["F", "8j", 0.1261, 0.1707, 0.2403]], "relaxed_in": "r²SCAN+rVV10", "starting_structure": "a calculated one from the Alexandria database"}, "ground_state": {"method": "r²SCAN+rVV10", "program": "dft", "energy_above_hull_meV_per_atom": 84}, "notes_on_the_results": {"notes": ["By their coarse meshes of k-points, the list's energies can be several meV off.", "Spins are parallel out to 3.74 Å, and opposed in all of the Cu–Cu pairs at 4.71 Å and in none at 4.96 Å. The spins form alternating (001) layers, 4.6 Å apart.", "This is the lowest state found from 18 collinear starts. The list's distances and energies, per Cu, are from rougher runs with fewer k-points, on the structure relaxed from parallel spins. With the two compared states relaxed and with the full k-points, this state lies 1.4 meV per Cu below parallel spins. The list leaves out further states, from +0.1 up."]}}